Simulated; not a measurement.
{"formula": "AgNiF3", "space_group": "Pm-3m", "property": "orbital make-up of the electronic states", "method": {"name": "r²SCAN+U (U = 2.4 eV on Ni), with Löwdin's projections of the states", "program": "our DFT code", "known_error": "In our tests on eleven compounds of Cr to Ni, VASP's U, which acts on other orbitals than our DFT code's, gave the d states 1 to 9 points more of the valence edge, in one made the lowest empty state another band's, and moved the d states' centre up by up to 0.4 eV and the anion's p down by up to 0.6 in the five where those were compared, while another choice of orbitals often changes a share by 10 to 60% of itself."}, "notes": ["Our DFT code projects the states on free atoms' orbitals, made orthogonal by Löwdin's method, and our own script averages over energy, so counts and shares are approximate.", "A shell's centre is the mean energy of the middle 80% of its filled states, over all its element's atoms, and its marks are the means around their 10% and 90% points. Its count includes its share of the bonds, so a formally empty shell has one too.", "What a shell has below the lowest energy that is counted, as in the 2s bands of N, O and F, is left out, so its count can be short.", "Energies are from the valence-band top, and states are counted down to −12 eV. A shell may have gaps between its marks, so its centre is a mean and needn't be a level. Weight in a distant band can pull a mark far out, and the centre too.", "The U lowers the filled states of the shell that it acts on and raises the empty ones, so these figures depend on its size.", "The shares of the highest filled and the lowest empty state are means over any states that are degenerate with them. Those within 0.3 eV can differ, since a flatter band nearby can outweigh that state.", "The remaining notes are on the crystal's structure and ground state.", "In our tests on five chlorides and bromides, the gap in r²SCAN with a U was up to 1.5 eV too narrow. We have tested no fluoride, whose gap may be several eV too narrow.", "r²SCAN+U can choose the wrong magnetic order, or give one to a crystal that really has none."], "caution": "Some of these results are doubtful; see the notes after them.", "values": {"filled_shells": {"Ag 4d": {"electrons_per_atom": 10.0, "centre_eV": -0.51, "lower_mark_eV": -1.6, "upper_mark_eV": -0.2}, "Ni 3d": {"electrons_per_atom": 8.1, "centre_eV": -1.63, "lower_mark_eV": -5.0, "upper_mark_eV": -0.2}, "F 2p": {"electrons_per_atom": 5.7, "centre_eV": -3.29, "lower_mark_eV": -5.2, "upper_mark_eV": -0.8}}, "shares_within_0.3_eV_of_the_valence_band_top_percent": {"Ag 4d": 53, "Ni 3d": 26, "F 2p": 20, "the rest": 1}, "shares_within_0.3_eV_of_the_conduction_band_bottom_percent": {"F 2p": 2, "the rest": 98}, "shares_of_the_highest_filled_state_percent": {"Ag 4d": 50, "F 2p": 28, "Ni 3d": 22}, "shares_of_the_lowest_empty_state_percent": {"the rest": 100}}, "structure": {"cell": {"a": 3.948}, "sites": [["Ag", "1a", 0, 0, 0], ["Ni", "1b", 0.5, 0.5, 0.5], ["F", "3c", 0, 0.5, 0.5]], "relaxed_in": "r²SCAN+U (U = 2.4 eV on Ni)", "starting_structure": "a calculated one from the Alexandria database"}, "ground_state": {"method": "r²SCAN+U", "program": "our DFT code", "energy_above_hull_meV_per_atom": 27, "magnetic_order": "antiferromagnetic"}, "notes_on_the_results": {"notes": ["The rest of the states lies in shells that aren't named, such as most elements' outer s, or in no orbital, as between the atoms. At the conduction-band bottom it is so large that the named shells are a poor description. Most metals' empty p shells aren't projected on, so their neighbours' counts and shares take in part of that weight.", "The remaining notes are on the crystal's structure and ground state.", "The crystal lies 27 meV per atom above another structure of this formula, one from our own calculations in space group Pnma."]}, "run_times": {"this_property": ["Our DFT code, r²SCAN+U single point with density of states (10 atoms, 6×6×6 k-mesh, 12×12×12 k-mesh for the density of states, spin-polarised): 16 s on 16 vCPUs (AMD EPYC)."]}}